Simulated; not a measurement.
{"formula": "Sr(BrO3)2", "space_group": "Cc", "property": "band gap under pressure", "method": {"name": "r²SCAN, from cells of slightly less and more volume with the shape and atoms relaxed, at 0 K", "program": "dft", "known_error": "In our tests of r²SCAN on nine mostly stiff crystals without moments, the gap's dE/d ln V was on average 1.0 eV from the measured one and its dE/dP 7 meV per GPa, though a soft crystal's error per GPa can be many times that."}, "notes": ["The remaining notes are on the crystal's structure and ground state.", "The gap in r²SCAN is typically 20 to 30% too narrow, by our tests."], "caution": "Some of these results are doubtful; see the notes after them.", "values": {"gap_slope_with_pressure_meV_per_GPa": null, "gap_slope_with_log_volume_eV": null, "least_direct_gap_slope_with_log_volume_eV": 2.04, "hydrostatic_bulk_modulus_GPa": 31.0}, "structure": {"cell": {"a": 7.591, "b": 11.775, "c": 7.435, "beta": 120.22}, "sites": [["Sr", "4a", 0, 0.1243, 0], ["Br", "4a", 0.0321, 0.4371, 0.9703], ["Br", "4a", 0.0914, 0.1855, 0.5447], ["O", "4a", 0.0297, 0.0815, 0.3709], ["O", "4a", 0.148, 0.1139, 0.7583], ["O", "4a", 0.1669, 0.4684, 0.4272], ["O", "4a", 0.1986, 0.3335, 0.1037], ["O", "4a", 0.3176, 0.2255, 0.5869], ["O", "4a", 0.3896, 0.1243, 0.2404]], "relaxed_in": "r²SCAN", "starting_structure": "a calculated one from the Materials Project"}, "ground_state": {"method": "r²SCAN", "program": "dft", "energy_above_hull_meV_per_atom": 98, "band_gap_eV": 4.91, "magnetic_order": "none"}, "notes_on_the_results": {"notes": ["With 2% less and more volume (steps of 0.02 in ln V), and the shape and atoms relaxed, the pressure changes by +0.64 and −0.60 GPa, which is a bulk modulus of 31.0 GPa. Each 1% of volume changes a by 0.22%, b by 0.54% and c by 0.24%, and the angles too.", "The r²SCAN gap changes by −41 meV when squeezed and by +16 meV when stretched. Those make no single slope. The squeezed side alone gives a dE/d ln V of 2.05 eV and the stretched side 0.79, and neither counts as a result.", "The least direct gap changes by −40 meV when squeezed and by +42 meV when stretched, so its dE/d ln V is 2.04 eV and its dE/dP is −65.8 meV per GPa.", "Its elastic constants didn't settle whether the structure is mechanically stable, and these results are for it with its symmetry kept."]}, "run_times": {"this_property": ["r²SCAN relaxation in a fixed cell, 7 runs (18 atoms, 150 k-points): from 20 s (3 steps) to 41 s (6 steps) on 16 vCPUs (AMD EPYC), summing to 3.6 min.", "r²SCAN single point with band energies (18 atoms, 36 k-points, bands at 59 k-points): 9 s on 16 vCPUs (AMD EPYC).", "r²SCAN single point with band energies, 2 runs (18 atoms, 36 k-points, bands at 29 k-points): 20 s each on 4 vCPUs (AMD EPYC).", "Together these used 63 vCPU-minutes."]}}